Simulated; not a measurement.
{"fragment": "HN(CH3)2", "formula": "C2H7N", "face": "Pt(111)", "about": "Part of a network of reactions for the thermal atomic layer deposition of Pt on itself. The slab was cut from the crystal at rev-vdW-DF2's lattice (a = 3.954 Å), and is 6.8 Å thick, with its lowest 50% of atoms held. In rev-vdW-DF2's tests of this slab with Cl, CO and an adatom, a finer k-mesh than the energies' moved an energy of adsorption by up to 0.02 eV (1.5%), a wider cell (where the site was the same) by 0.03 eV (1.7%), and more held layers by 0.04 eV (2.7%), where the percentages are of those energies' mean size.", "method": "Plane-wave PAW DFT. rev-vdW-DF2 made the structures and vibrations, from starts that learned potentials proposed, and r²SCAN+rVV10, optB88-vdW and RPBE are single points on those structures. optB88-vdW is close kin to rev-vdW-DF2, so their agreement shows little, and RPBE has no dispersion, so it binds large fragments too weakly. A star marks what is adsorbed. Each fragment is alone in its cell on a clean face, where a film that grows is crowded and rough. Energies are electronic, with no zero-point energy unless they say so. The slab is Pt76, with its lowest 38 atoms held, in a cell of 1.29 nm² by 25 Å, with a dipole correction. Its k-mesh is 2×2 shifted for structures and 3×3 shifted for energies, which are extrapolated from a Gaussian smearing of 0.2 eV. Each energy had a search for lower electronic states. rev-vdW-DF2's also tested for a magnet, and the other methods have spin only where it found one. Free molecules and solids were relaxed in rev-vdW-DF2 too, in cells and meshes of their own, and each method has one cutoff for them and the slab. Atoms count as bonded within 1.22 times the sum of their covalent radii plus 0.1 Å, and hollows of different stacking aren't told apart. Wavenumbers are with the slab held still, so by the reduced mass the stretch of a bond to one of its atoms is too low, by up to about half where that atom is much the lighter.", "search": "The learned potential PET-MAD relaxed 112 starts, which were made by docking it at random sites. It then tried 64 changes to the lowest. Another learned potential relaxed 144 more starts. DFT relaxed 1 of the proposed structures.", "known_errors": ["Against 9 binding energies of H, O and small molecules on Ru, Rh and Ir, derived from measurements, the mean absolute error was 0.33 eV (29% of the mean size) in rev-vdW-DF2, 0.49 (43%) in r²SCAN+rVV10, 0.33 (29%) in optB88-vdW and 0.29 (25%) in RPBE. In rev-vdW-DF2, all of them were too strong. RPBE's error is mostly that of NH₃ and two alkanes, which it binds too weakly or not at all. In rev-vdW-DF2, 7 differences between them of over 0.2 eV (0.61 on average) were 25% off, and 100% had the right sign. So rev-vdW-DF2 missed our pass mark (0.2 eV and 25%, with differences under 50% off and 85% right in sign). Trends between faces are barely tested. No measured case had a halogen, a precursor or a large ligand, or was on Mo or a compound.", "A random 75 early fragments were searched again, about three times as hard and from another seed. In rev-vdW-DF2 that found a state over 0.1 eV lower (3% of a mean formation energy) in 6 of them, by at most 0.8 eV. The larger ones among them had had about 50 to 65 starts on PET-MAD, where later ones have 112."], "adsorption_energy_eV": {"reaction": "HN(CH3)2(g) → HN(CH3)2*", "rev-vdW-DF2": -1.51, "r²SCAN+rVV10": -1.76, "optB88-vdW": -1.53, "RPBE": -0.48, "range": "1.28 eV, 97% of their mean size (0.25 eV without RPBE)", "signs": "agree"}, "formation_energy_eV": {"reaction": "2 CH4(g) + NH3(g) → HN(CH3)2* + 2 H2(g)", "rev-vdW-DF2": 0.39, "r²SCAN+rVV10": 0.36, "optB88-vdW": 0.35, "RPBE": 1.71, "range": "1.36 eV, 194% of their mean size (0.04 eV without RPBE)", "signs": "agree"}, "desorption": {"about": "Whole, by detailed balance with an ideal gas, assuming that every collision sticks with no barrier, on 15 sites a nm². It may react sooner. The adsorbate's atoms vibrate harmonically on a rigid slab, with imaginary modes and those under 50 cm⁻¹ raised to that, which understates the entropy of what is loosely bound.", "°C": [200, 300, 400], "rev-vdW-DF2_zero_point_change_on_adsorbing_eV": 0.08, "free_energy_of_adsorption_at_10_Pa_eV": {"rev-vdW-DF2": [-0.18, 0.08, 0.33], "r²SCAN+rVV10": [-0.43, -0.18, 0.08], "optB88-vdW": [-0.21, 0.05, 0.31]}, "log10_rate_constant_per_s": {"rev-vdW-DF2": [2.1, 4.7, 6.5], "r²SCAN+rVV10": [-0.5, 2.5, 4.6], "optB88-vdW": [1.9, 4.5, 6.3], "range": [2.6, 2.2, 1.9]}, "unbound_at_this_structure_or_too_weakly_bound_for_a_rate_in": ["RPBE"]}, "in_rev-vdW-DF2": {"bonded": "N to 1 Pt", "bonds_to_the_slab_Å": {"N5–Pt(s)": [2.15]}, "own_bonds_Å": {"C1–N5": 1.48, "N5–C7": 1.48}, "bader_charge_e": 0.29, "bader_charges_e": {"C1": 0.29, "N5": -0.89, "C7": 0.29}, "work_function_eV": {"clean": 5.95, "with_it": 4.87}, "d_band_centre_of_the_bonded_atoms_when_clean_eV": -2.18, "largest_move_of_a_slab_atom_Å": 0.14, "wavenumbers_cm-1": "44 72 85 212 243 258 275 397 452 872 987 1007 1013 1108 1173 1221 1374 1383 1402 1413 1427 1431 1435 2916 2918 2992 2994 3023 3025 3304", "structure_Å": "C1 0.00 0.00 2.95; H2 0.38 1.01 2.78; H3 -0.03 -0.21 4.03; H4 -1.01 -0.08 2.52; N5 0.90 -0.98 2.28; H6 0.47 -1.91 2.37; C7 2.22 -1.00 2.95; H8 2.09 -1.18 4.03; H9 2.83 -1.80 2.51; H10 2.72 -0.04 2.78; Pt(s) 0.96 -0.82 0.14"}, "run_times": ["a search for a fragment's poses with the learned potential PET-MAD (86 atoms): 591 s on 16 vCPUs (AMD EPYC).", "relaxations with a learned potential, and not DFT (86 atoms): 24 s on one shared H100.", "rev-vdW-DF2 relaxation of a slab, 2 runs (76 to 86 atoms): 85 to 227 s each on 16 vCPUs (Intel Xeon).", "rev-vdW-DF2 single point on a slab, with a search for lower electronic states, 3 runs (76 to 86 atoms): 26 to 541 s each on 16 vCPUs (AMD EPYC).", "r²SCAN+rVV10 single point on a slab, with a search for lower electronic states, 2 runs (76 to 86 atoms): 201 to 272 s each on 16 vCPUs (AMD EPYC).", "optB88-vdW single point on a slab, with a search for lower electronic states, 2 runs (76 to 86 atoms): 106 to 130 s each on 16 vCPUs (AMD EPYC).", "RPBE single point on a slab, with a search for lower electronic states, 2 runs (76 to 86 atoms): 86 to 88 s each on 16 vCPUs (Intel Xeon).", "rev-vdW-DF2 force constants of an adsorbate by finite differences in the DFT code, 2 runs (86 atoms): 625 to 1,331 s each on 16 vCPUs (AMD EPYC, Intel Xeon)."]}